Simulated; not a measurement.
{"formula": "La3Au4Zn2", "space_group": "Amm2", "property": "Bader charges", "method": {"name": "r²SCAN, with Bader's analysis of the density", "program": "our DFT code", "known_error": "In our tests on over 100 crystals, our DFT code's and VASP's mean charges of an element differed by 0.01 e in the median, and by about 0.3 e at most, in perchlorates, where our DFT code's match a calculation with all the electrons."}, "notes": ["Sites are numbered by element in the order of the structure's list, and are given only where an element's atoms differ by 0.05 e or more.", "A Bader charge is not an oxidation state: in a salt it's usually smaller, and in an alloy it also counts how the atoms share the space.", "Our own script averages the atoms' charges, and gives any maximum of the density on a bond between two like atoms of a non-metal or metalloid to those atoms.", "Electrons between the atoms, as in an electride, count as an atom's unless the density has a maximum there.", "The values leave out spin–orbit coupling."], "caution": "The crystal's structure or ground state is in some doubt; see the notes after the results.", "values": {"mean_charges_e": {"La": 1.56, "Au": -1.18, "Zn": 0.02}, "charges_of_unlike_sites_e": {"Au1": -1.06, "Au2": -0.96, "Au3": -1.35}, "mean_basin_volumes_Å3": {"La": 21.9, "Au": 27.0, "Zn": 18.3}}, "structure": {"cell": {"a": 4.029, "b": 13.108, "c": 7.968}, "sites": [["La", "2a", 0, 0, 0], ["La", "4d", 0, 0.1924, 0.3803], ["Au", "2a", 0, 0, 0.6181], ["Au", "2b", 0.5, 0, 0.3237], ["Au", "4e", 0.5, 0.1768, 0.074], ["Zn", "4e", 0.5, 0.1238, 0.714]], "relaxed_in": "r²SCAN", "starting_structure": "a guess, made by putting other elements into another crystal's structure, and relaxing or resizing it with learned potentials"}, "ground_state": {"method": "r²SCAN", "program": "our DFT code", "energy_above_hull_meV_per_atom": 36, "magnetic_order": "none"}, "notes_on_the_results": {"notes": ["The remaining notes are on the crystal's structure and ground state.", "The crystal lies 36 meV per atom above another structure of this formula, one from OQMD in space group C2/m."]}, "run_times": {"this_property": ["Our DFT code, r²SCAN single point with Bader charges (9 atoms, 420 k-points): 82 s on 4 vCPUs (Intel Xeon)."]}}